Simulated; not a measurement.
{"formula": "NiMnCr2O6", "space_group": "R3", "property": "effective masses", "method": {"name": "r²SCAN+U without spin–orbit coupling or phonons, as the bare bands' conductivity masses, averaged over each edge's carriers at 300 K", "program": "The DFT code and BoltzTraP2 26.3.1"}, "notes": ["A carrier's mass is the harmonic mean over directions.", "The distance to the next band is the least at one k-point, among the states within 0.1 eV of the edge.", "A density-of-states mass is that of one band with both spins which would hold as many carriers.", "The moments are held in their order, which a real crystal may have lost at 300 K. Another order, even of nearly the same energy, can halve or double a heavy mass.", "These masses can depend strongly on the U, and with the same U two codes differed by a quarter in one of our tests. Real carriers in such a crystal may hop as small polarons, which are left out.", "Coordinates of k are in the reciprocal axes of the conventional cell.", "The remaining notes are on the crystal's structure and ground state.", "In our tests on oxides, the gap in r²SCAN with a U missed measured ones by 0.5 eV on average, and was about as often too wide as too narrow.", "r²SCAN+U can choose the wrong magnetic order, or give one to a crystal that really has none."], "caution": "Some of these results are doubtful; see the notes after them.", "structure": {"cell": {"a": 4.967, "c": 13.511}, "sites": [["Ni", "3a", 0, 0, 0], ["Mn", "3a", 0, 0, 0.4914], ["Cr", "3a", 0, 0, 0.2943], ["Cr", "3a", 0, 0, 0.7985], ["O", "9b", 0.0098, 0.2988, 0.3969], ["O", "9b", 0.0235, 0.6753, 0.5582]], "relaxed_in": "r²SCAN+U (U = 2.4 eV on Ni, 1.7 eV on Mn and 1 eV on Cr)", "starting_structure": "a calculated one from the Alexandria database"}, "values": {"electron_mass_mₑ": 5.6, "electron_masses_by_direction_mₑ": {"in the ab plane": 4.7, "along c": 8.7}, "electron_density_of_states_mass_mₑ": 10, "effective_density_of_conduction_states_at_300_K_per_cm3": 8.4e+20, "conduction_bottom_at": "near k = (0.59, −0.41, 0.94)", "distance_to_the_next_conduction_band_of_its_spin_eV": 0.03, "distance_to_the_conduction_bottom_of_the_other_spin_eV": 0.83, "hole_mass_mₑ": 8.7, "hole_masses_by_direction_mₑ": {"in the ab plane": 8.2, "along c": 9.8}, "hole_density_of_states_mass_mₑ": 16, "effective_density_of_valence_states_at_300_K_per_cm3": 1.5e+21, "valence_top_at": "near k = (0.3, −0.09, 0.22)", "distance_to_the_next_valence_band_of_its_spin_eV": 0.01, "distance_to_the_valence_top_of_the_other_spin_eV": 0.75}, "ground_state": {"method": "r²SCAN+U", "program": "dft", "energy_above_hull_meV_per_atom": 9, "magnetic_order": "ferrimagnetic"}, "notes_on_the_results": {"notes": ["HSE06 puts the conduction bottom at zone-boundary point k = (0, 0.5, 1), so the electrons' masses may differ from these.", "The gap of these bands, 1.69 eV, is well under HSE06's, 2.95, but HSE06 can overstate the gaps of such compounds, so either may be the nearer."], "on_the_method": {"known_error": "We have no test on magnets or on bands as narrow as its electrons' and holes', whose masses depend strongly on the functional and the U, and whose real carriers often hop as small polarons."}}, "run_times": {"this_property": ["r²SCAN+U single point with band energies, 5 runs (10 atoms, 432 k-points, spin-polarised): from 19 s (bands at 112 k-points) to 33 s (bands at 320 k-points) on 16 vCPUs (AMD EPYC), summing to 2.2 min.", "r²SCAN+U single point with band energies (10 atoms, 432 k-points, bands at 2 k-points, spin-polarised): 45 s on 4 vCPUs (AMD EPYC).", "BoltzTraP2, band interpolation and Boltzmann transport (10 atoms, 6 bands, 483 irreducible k-points): 13 s on 4 vCPUs (Intel Xeon).", "Together these used 39 vCPU-minutes."]}}